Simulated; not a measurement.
{"formula": "Sr2SnSeS3", "space_group": "Ama2", "property": "band gap under pressure", "method": {"name": "r²SCAN+rVV10, from cells of slightly less and more volume with the shape and atoms relaxed, at 0 K", "program": "dft", "known_error": "In our tests of r²SCAN on nine mostly stiff crystals without moments, the gap's dE/d ln V was on average 1.0 eV from the measured one and its dE/dP 7 meV per GPa, though a soft crystal's error per GPa can be many times that."}, "notes": ["The slopes leave out spin–orbit coupling, which can change them.", "The remaining notes are on the crystal's structure and ground state.", "The gap in r²SCAN+rVV10 is typically 20 to 30% too narrow, by our tests."], "caution": "Some of these results are doubtful; see the notes after them.", "values": {"gap_slope_with_pressure_meV_per_GPa": 26.8, "gap_slope_with_log_volume_eV": -0.89, "least_direct_gap_slope_with_log_volume_eV": -1.02, "hydrostatic_bulk_modulus_GPa": 33.0}, "structure": {"cell": {"a": 9.982, "b": 10.459, "c": 7.426}, "sites": [["Sr", "4a", 0, 0, 0], ["Sr", "4b", 0.25, 0.1976, 0.4287], ["Sn", "4b", 0.25, 0.2711, 0.9441], ["Se", "4b", 0.25, 0.0567, 0.7784], ["S", "4b", 0.25, 0.4383, 0.7232], ["S", "8c", 0.0549, 0.2684, 0.1337]], "relaxed_in": "r²SCAN+rVV10", "starting_structure": "a calculated one, made by putting other elements into a structure from the Materials Project or the Crystallography Open Database and relaxing it with the learned potential PET-OMat"}, "ground_state": {"method": "r²SCAN+rVV10", "program": "dft", "energy_above_hull_meV_per_atom": 42, "band_gap_eV": 2.62, "band_gap_with_spin_orbit_eV": 2.61, "magnetic_order": "none"}, "notes_on_the_results": {"notes": ["With 2% less and more volume (steps of 0.02 in ln V), and the shape and atoms relaxed, the pressure changes by +0.69 and −0.63 GPa, which is a bulk modulus of 33.0 GPa. Each 1% of volume changes a by 0.24%, b by 0.51% and c by 0.25%.", "The r²SCAN+rVV10 gap changes by +17 meV when squeezed and by −18 meV when stretched, so dE/d ln V is −0.89 eV and dE/dP is 26.8 meV per GPa.", "The least direct gap changes by +19 meV when squeezed and by −22 meV when stretched, so its dE/d ln V is −1.02 eV and its dE/dP is 30.9 meV per GPa.", "A slope of under 1 eV in the volume is within the method's error, so even its sign is unsure."]}, "run_times": {"this_property": ["r²SCAN+rVV10 relaxation in a fixed cell, 8 runs (14 atoms, 96 k-points): from 15 s (1 step) to 34 s (4 steps) on 16 vCPUs (AMD EPYC), summing to 3.3 min.", "r²SCAN+rVV10 single point with band energies, 3 runs (14 atoms, 32 k-points, bands at 23 k-points): 9 to 12 s each on 16 vCPUs (AMD EPYC), summing to 32 s.", "Together these used 61 vCPU-minutes."]}}